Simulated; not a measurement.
{"material": "HfO2 with Gd on 12.5% of the cation sites and compensating vacancies on 3.12% of the O sites, as a (111) film at +2% biaxial strain", "wanted": "its permittivity, stiffness and piezoelectric constants", "series": ["HfO2 with 2n Gd on cation sites and n anion vacancies, in a cell of 32 formula units, as a (111) film at +2% strain: the number n changes", "Fluorite oxides with 4 Gd on cation sites and 2 anion vacancies, in a cell of 32 formula units, as a (111) film at +2% strain: the host changes", "HfO2 with 4 X on cation sites and 2 anion vacancies, in a cell of 32 formula units, as a (111) film at +2% strain: the element X changes", "HfO2 with 4 Gd on cation sites and 2 anion vacancies, in a cell of 32 formula units, as a (111) film: the strain changes"], "method": "Plane-wave PAW DFT in our DFT code, at 0 K, in a neutral periodic cell of 32 formula units, Hf28Gd4O62, with a smooth cutoff centred at 570 eV (510 in HSE06). Structures were searched with the learned potential PET-MAD, and relaxed on the forces of r²SCAN+rVV10. The cations are in one fixed quasi-random arrangement. Vacancies and guest anions are on the lowest sites that a search of each stress-free phase found. The search for the tetragonal phase leans against forms in which Hf and Zr lose their eighth bond, so such a form can lie lower. The film is a bulk cell with no surfaces, whose plane is held at this strain from the same composition's stress-free polar phase (positive is tensile). It can stretch and shear out of that plane. The other phases are clamped to that plane, each in the lowest of the orientations that fit it best. One that wasn't found may last in an orientation that fits less well. The 4f shell of Gd is held in the core. Values in r²SCAN, PBEsol and LDA are each relaxed again in that functional, on its own lattice. Gaps are between the last filled and the first empty level on four k-points that include Γ, after a search for lower electronic states, and HSE06's are on the r²SCAN+rVV10 structures. Optical permittivities and Born charges are by perturbation theory, on k-points that our DFT code refines. The ions' harmonic response, the stiffness and the Berry phases are by finite differences on the k-point (¼, ¼, ¼).", "definitions": "Permittivities are relative and at fixed strain, stiffnesses are at fixed field, and piezoelectric constants are the proper ones. All are those of one domain, with no part from moving walls, hopping defects or a change of phase. Axes 1, 2 and 3 are x, y and z, which lie along or near each cell's a, b and c. In the polar phase a is the long axis, and c points along the polarisation as counted from the fluorite structure. The tetragonal phase has a cell like the fluorite's, and its fourfold axis is that of its largest shift, which is usually a. d33f is along the normal of the film, with the plane across it clamped. A mean is a third of the trace. Stiffnesses are the slopes of the stress in the strained state, and C13 is that of σ3. The effective polar frequency is that at which one vibration with all the Born charges' strength would give the ions' part of the permittivity. The shifts are means along axis 3, for a field or a strain along it, and linearity is tested only there. Coordinations are Hoppe's effective ones.", "known_errors": ["Mean errors of r²SCAN+rVV10 against measurements at room temperature, with marks that were set beforehand: monoclinic and polar fluorites' static permittivity, 17% on 4 values (mark 25%); bulk yttria-stabilised zirconia's static permittivity, 21% on 4 values (mark 20%) and 44% on 1 change with doping, which misses; doped tetragonal and cubic films' static permittivity, 41% on 6 values (mark 25%), which misses; yttria-stabilised zirconia's optical permittivity, 9% on 1 value (mark 10%).", "For HfO2 and its alloys alone, the sizes were off by these amounts: static permittivity −31 to +145% (8 values).", "For ZrO2 and its alloys alone, the sizes were off by these amounts: static permittivity −11 to +27% (6 values); optical permittivity +9% (1 value).", "Laboratories differ by up to about half on these permittivities. Stiffnesses, piezoelectric constants, strained films and uncompensated vacancies weren't checked against measurements.", "Against denser k-meshes, in one or two doped cells, the semilocal permittivities, stiffnesses and e33 moved by 0.2% at most, and the shears' e by under 2%, but the one k-point splits tetragonal HfO2's two equal principal values by up to 6%.", "In 16 polar cells VASP, along our DFT code's patterns of shifts, differed on average by 2.9% in the ions' part of ε33, 3.7% in e33 and 0.6% in C33.", "In 3 doped hafnias, the standard deviation between two or three quasi-random arrangements was 0 to 2% in the monoclinic phase's mean static permittivity, 1 to 5% in the polar one's, 18 to 39% in the tetragonal one's and 7 to 43% in e33.", "In 5 doped zirconias, the standard deviation between two or three quasi-random arrangements was 0 to 1% in the monoclinic phase's mean static permittivity, 1 to 10% in the polar one's, 2 to 7% in the tetragonal one's and 3 to 32% in e33."], "doubts": ["Some of these results are doubtful; see the notes after them."], "phases": {"polar orthorhombic (Pca2₁)": {"mean_static_permittivity": {"r²SCAN+rVV10": 26.8, "r²SCAN": 27.8, "PBEsol": 28.9, "LDA": 28.4}, "static_permittivity_normal_to_the_film": {"r²SCAN+rVV10": 26.8, "r²SCAN": 27.3, "PBEsol": 28.9, "LDA": 27.1}, "static_permittivity_11_22_33": {"r²SCAN+rVV10": [21.3, 26.8, 32.2], "r²SCAN": [21.2, 26.8, 35.5], "PBEsol": [22.5, 29.3, 34.9], "LDA": [22.3, 27.3, 35.7]}, "mean_optical_permittivity": {"r²SCAN+rVV10": 4.61, "r²SCAN": 4.55, "PBEsol": 5.0, "LDA": 5.02}, "e33_C_per_m2": {"r²SCAN+rVV10": -0.93, "r²SCAN": -0.06, "PBEsol": -0.86, "LDA": -0.49}, "e31_C_per_m2": {"r²SCAN+rVV10": -1.25, "r²SCAN": 0.69, "PBEsol": -1.15, "LDA": -0.08}, "e32_C_per_m2": {"r²SCAN+rVV10": -1.6, "r²SCAN": -0.56, "PBEsol": -1.56, "LDA": -1.15}, "e15_C_per_m2": {"r²SCAN+rVV10": -0.12, "r²SCAN": 0.49, "PBEsol": -0.12, "LDA": 0.11}, "e24_C_per_m2": {"r²SCAN+rVV10": 1.09, "r²SCAN": 0.88, "PBEsol": 1.15, "LDA": 1.04}, "d33f_pm_per_V": {"r²SCAN+rVV10": 7.95, "r²SCAN": 10.18, "PBEsol": 9.38, "LDA": 5.26}, "C11_C22_C33_GPa": {"r²SCAN+rVV10": [256, 361, 367], "r²SCAN": [282, 356, 362], "PBEsol": [245, 345, 352], "LDA": [307, 379, 382]}, "C23_C13_C12_GPa": {"r²SCAN+rVV10": [116, 76, 105], "r²SCAN": [124, 92, 117], "PBEsol": [112, 75, 100], "LDA": [130, 103, 129]}, "C44_C55_C66_GPa": {"r²SCAN+rVV10": [60, 49, 79], "r²SCAN": [65, 36, 81], "PBEsol": [55, 44, 72], "LDA": [68, 57, 82]}, "gap_eV": {"r²SCAN+rVV10": 4.23, "r²SCAN": 4.4, "PBEsol": 3.8, "LDA": 3.77, "HSE06": 5.36}, "lattice_constants_A": {"r²SCAN+rVV10": [5.286, 5.114, 5.144], "r²SCAN": [5.303, 5.151, 5.147], "PBEsol": [5.28, 5.112, 5.14], "LDA": [5.223, 5.068, 5.097]}, "what_explains_them_in_r²SCAN+rVV10": {"angles_deg": [91.5, 91.7, 91.4], "volume_per_cation_site_A3": 34.73, "density_g_per_cm3": 9.89, "by_element": {"Gd": {"coordination": 6.7, "bond_A": 2.329, "bader_charge_e": 2.21, "mean_born_charge_e": 3.99, "shift_against_O_pm_per_MV_per_cm": 1.62, "shift_against_O_pm_per_percent_of_strain": -1.39}, "Hf": {"coordination": 6.4, "bond_A": 2.131, "bader_charge_e": 2.72, "mean_born_charge_e": 5.14, "shift_against_O_pm_per_MV_per_cm": 1.26, "shift_against_O_pm_per_percent_of_strain": -0.66}, "O": {"coordination": 3.3, "bond_A": 2.147, "bader_charge_e": -1.37, "mean_born_charge_e": -2.58}}, "mean_stress_in_the_plane_GPa": 5.5, "anions'_mean_polar_shift_A": 0.22, "vacancies'_and_guest_anions'_sites": [{"what": "anion vacancy", "bonded_sites": ["Gd", "Hf", "Hf"], "nearest_dopant_A": 2.1, "nearest_vacancy_A": 5.8}, {"what": "anion vacancy", "bonded_sites": ["Hf", "Hf", "Hf"], "nearest_dopant_A": 3.5, "nearest_vacancy_A": 5.8}], "effective_polar_frequency_per_cm": 254, "ions'_part_of_the_permittivity_33": {"linear": 27.6, "between fields of ±1 MV/cm": 28.1}, "with_the_ions_clamped": {"e33_C_per_m2": 0.47, "C33_GPa": 416}, "ions'_part_of_e33_C_per_m2": {"linear": -1.4, "between strains of ±0.5%": -1.42}}}, "tetragonal (P4₂/nmc)": {"orientation": "It has its fourfold axis at about 55° to the film's normal.", "mean_static_permittivity": {"r²SCAN+rVV10": 32.4, "r²SCAN": 33.6, "PBEsol": 35.0, "LDA": 32.5}, "static_permittivity_normal_to_the_film": {"r²SCAN+rVV10": 25.3, "r²SCAN": 25.8, "PBEsol": 27.1, "LDA": 25.6}, "static_permittivity's_principal_values": {"r²SCAN+rVV10": [24.4, 31.5, 41.3], "r²SCAN": [25.4, 32.8, 42.6], "PBEsol": [26.1, 34.1, 44.9], "LDA": [24.4, 31.2, 41.9]}, "mean_optical_permittivity": {"r²SCAN+rVV10": 4.63, "r²SCAN": 4.6, "PBEsol": 5.02, "LDA": 5.05}, "gap_eV": {"r²SCAN+rVV10": 4.71, "r²SCAN": 4.73, "PBEsol": 4.17, "LDA": 4.15, "HSE06": 5.88}, "lattice_constants_A": {"r²SCAN+rVV10": [5.159, 5.159, 5.168], "r²SCAN": [5.172, 5.171, 5.185], "PBEsol": [5.153, 5.156, 5.161], "LDA": [5.108, 5.113, 5.113]}, "share_of_Hf_and_Zr_with_eight_bonds_of_those_that_vacancies_allow": {"r²SCAN+rVV10": 0.38, "r²SCAN": 0.38, "PBEsol": 0.38, "LDA": 0.43}, "what_explains_them_in_r²SCAN+rVV10": {"angles_deg": [90.7, 92.9, 92.4], "volume_per_cation_site_A3": 34.31, "density_g_per_cm3": 10.011, "by_element": {"Gd": {"coordination": 7.8, "bond_A": 2.383, "bader_charge_e": 2.23, "mean_born_charge_e": 4.01, "shift_against_O_pm_per_MV_per_cm": 0.89}, "Hf": {"coordination": 6.5, "bond_A": 2.135, "bader_charge_e": 2.73, "mean_born_charge_e": 5.17, "shift_against_O_pm_per_MV_per_cm": 1.27}, "O": {"coordination": 3.4, "bond_A": 2.157, "bader_charge_e": -1.38, "mean_born_charge_e": -2.59}}, "mean_stress_in_the_plane_GPa": 4.7, "anions'_mean_tetragonal_shift_along_a_b_c_A": [0.09, 0.14, 0.17], "vacancies'_and_guest_anions'_sites": [{"what": "anion vacancy", "bonded_sites": ["Hf", "Hf", "Hf", "Hf"], "nearest_dopant_A": 4.2, "nearest_vacancy_A": 6.4}, {"what": "anion vacancy", "bonded_sites": ["Hf", "Hf", "Hf", "Hf"], "nearest_dopant_A": 4.1, "nearest_vacancy_A": 6.4}], "effective_polar_frequency_per_cm": 228, "ions'_part_of_the_permittivity_33": {"linear": 28.8, "between fields of ±1 MV/cm": 28.9}}}, "monoclinic (P2₁/c)": {"orientation": "It has its long axis (when stress-free) at about 55° to the film's normal, its twofold axis at about 55° to the film's normal and the normal within its obtuse angle.", "mean_static_permittivity": {"r²SCAN+rVV10": 18.2, "r²SCAN": 18.5, "PBEsol": 19.1, "LDA": 18.2}, "static_permittivity_normal_to_the_film": {"r²SCAN+rVV10": 18.7, "r²SCAN": 19.1, "PBEsol": 19.5, "LDA": 18.6}, "static_permittivity's_principal_values": {"r²SCAN+rVV10": [15.8, 18.7, 19.9], "r²SCAN": [15.8, 19.2, 20.6], "PBEsol": [16.4, 19.8, 21.0], "LDA": [15.9, 18.8, 19.9]}, "mean_optical_permittivity": {"r²SCAN+rVV10": 4.6, "r²SCAN": 4.56, "PBEsol": 4.98, "LDA": 5.01}, "gap_eV": {"r²SCAN+rVV10": 4.23, "r²SCAN": 4.32, "PBEsol": 3.76, "LDA": 3.68, "HSE06": 5.35}, "lattice_constants_A": {"r²SCAN+rVV10": [5.145, 5.326, 5.009], "r²SCAN": [5.17, 5.335, 5.023], "PBEsol": [5.143, 5.326, 5.003], "LDA": [5.086, 5.286, 4.96]}, "what_explains_them_in_r²SCAN+rVV10": {"angles_deg": [90.5, 94.9, 90.6], "volume_per_cation_site_A3": 34.19, "density_g_per_cm3": 10.047, "by_element": {"Gd": {"coordination": 6.7, "bond_A": 2.308, "bader_charge_e": 2.2, "mean_born_charge_e": 3.99, "shift_against_O_pm_per_MV_per_cm": 0.61}, "Hf": {"coordination": 6.5, "bond_A": 2.118, "bader_charge_e": 2.71, "mean_born_charge_e": 5.1, "shift_against_O_pm_per_MV_per_cm": 0.55}, "O": {"coordination": 3.3, "bond_A": 2.129, "bader_charge_e": -1.37, "mean_born_charge_e": -2.56}}, "mean_stress_in_the_plane_GPa": -2.2, "vacancies'_and_guest_anions'_sites": [{"what": "anion vacancy", "bonded_sites": ["Gd", "Hf", "Hf"], "nearest_dopant_A": 2.1, "nearest_vacancy_A": 5.5}, {"what": "anion vacancy", "bonded_sites": ["Hf", "Hf", "Hf"], "nearest_dopant_A": 3.5, "nearest_vacancy_A": 5.5}], "effective_polar_frequency_per_cm": 328, "ions'_part_of_the_permittivity_33": {"linear": 14.3, "between fields of ±1 MV/cm": 14.3}}}}, "changes": {"from": "HfO2 with Gd on 12.5% of the cation sites and compensating vacancies on 3.12% of the O sites, as a (111) film at 0% biaxial strain", "the polar phase's static permittivity normal to the film": {"r²SCAN+rVV10": 5.2, "r²SCAN": 5.2, "PBEsol": 5.8, "LDA": 4.7, "methods_agree_on_the_sign": "yes"}, "the polar phase's e33, in C/m²": {"r²SCAN+rVV10": -0.18, "r²SCAN": 0.66, "PBEsol": -0.22, "LDA": 0.32, "methods_agree_on_the_sign": "no"}, "the polar phase's d33 with its plane clamped, in pm/V": {"r²SCAN+rVV10": 8.69, "r²SCAN": 11.18, "PBEsol": 9.96, "LDA": 5.0, "methods_agree_on_the_sign": "yes"}, "the tetragonal phase's static permittivity normal to the film, with its fourfold axis at about 55° to the film's normal": {"r²SCAN+rVV10": -5.0, "r²SCAN": -6.0, "PBEsol": -0.7, "LDA": -1.6, "methods_agree_on_the_sign": "yes", "note": "In at least one method the other case's tetragonal cell is far from its pure phase."}}, "r²SCAN+rVV10_structure_of_the_polar_phase": {"cell_A": [[10.571, -0.107, -0.155], [-0.151, 10.225, -0.155], [-0.151, -0.107, 10.287]], "fractional_positions": {"Gd": "0.9884 0.9957 0.9997; 0.7612 0.4825 0.7320; 0.5007 0.4922 0.5002; 0.5098 0.2524 0.2448", "Hf": "0.9843 0.9906 0.5057; 0.0147 0.7537 0.7513; 0.0199 0.7557 0.2466; 0.9801 0.4909 0.9979; 0.9901 0.4940 0.4940; 0.0176 0.2590 0.7503; 0.0187 0.2621 0.2503; 0.7656 0.9929 0.7470; 0.7703 0.9958 0.2563; 0.7400 0.7692 0.0174; 0.7362 0.7581 0.5000; 0.7677 0.4923 0.2484; 0.7345 0.2571 0.9981; 0.7586 0.2534 0.4824; 0.4838 0.9876 0.0010; 0.4749 0.9758 0.4908; 0.4896 0.7605 0.7426; 0.5128 0.7525 0.2420; 0.4844 0.4916 0.0059; 0.5006 0.2573 0.7606; 0.2607 0.9968 0.7561; 0.2633 0.9976 0.2518; 0.2339 0.7558 0.0018; 0.2283 0.7592 0.5051; 0.2700 0.4952 0.7540; 0.2666 0.4950 0.2540; 0.2323 0.2655 0.0082; 0.2404 0.2626 0.5054", "O": "0.8483 0.8507 0.8731; 0.8829 0.8521 0.6273; 0.8598 0.8630 0.3818; 0.8801 0.8544 0.1370; 0.9259 0.5978 0.8257; 0.8245 0.5875 0.5448; 0.9362 0.5933 0.3147; 0.8153 0.5951 0.0636; 0.8695 0.3460 0.8738; 0.8974 0.3557 0.6151; 0.8755 0.3593 0.3661; 0.8856 0.3639 0.1235; 0.9285 0.0941 0.8097; 0.8161 0.0875 0.5754; 0.9289 0.1044 0.3402; 0.8173 0.1070 0.0953; 0.6043 0.8570 0.8796; 0.6214 0.9058 0.6237; 0.6052 0.8740 0.3799; 0.6363 0.9002 0.1299; 0.6111 0.6491 0.6359; 0.6796 0.6529 0.3279; 0.5761 0.6591 0.0743; 0.6063 0.3921 0.8710; 0.6292 0.3155 0.6142; 0.6421 0.3895 0.3714; 0.6378 0.3977 0.1149; 0.6733 0.1460 0.8223; 0.6695 0.1299 0.3519; 0.5744 0.1536 0.0584; 0.3546 0.8612 0.8752; 0.3743 0.8683 0.6254; 0.3561 0.8539 0.3788; 0.3884 0.8618 0.1268; 0.4397 0.5980 0.8383; 0.3335 0.6200 0.5994; 0.4303 0.5981 0.3204; 0.3227 0.6014 0.0789; 0.3629 0.3587 0.8782; 0.3845 0.3652 0.6364; 0.3575 0.3623 0.3791; 0.3755 0.3702 0.1227; 0.4284 0.0893 0.8339; 0.3520 0.1138 0.5907; 0.4232 0.0830 0.3400; 0.3253 0.1004 0.0857; 0.1169 0.8858 0.8680; 0.1333 0.8986 0.6228; 0.1085 0.8942 0.3766; 0.1427 0.8852 0.1295; 0.1800 0.6531 0.8267; 0.0714 0.6586 0.5781; 0.1799 0.6559 0.3320; 0.0681 0.6596 0.0721; 0.1159 0.3942 0.8775; 0.1416 0.3987 0.6251; 0.1185 0.3939 0.3765; 0.1318 0.4046 0.1268; 0.1782 0.1561 0.8347; 0.0807 0.1556 0.5804; 0.1809 0.1569 0.3322; 0.0804 0.1699 0.0876"}}, "notes_on_the_results": {"doubts": ["In r²SCAN and LDA the polar cell lies 25% of the way from the pure phase to the monoclinic phase or the tetragonal phase, so its piezoelectric constants can be far from an undistorted one's.", "The methods disagree widely on the polar phase's e33, in C/m²: from -0.93 to -0.06.", "In every method the tetragonal cell has distorted with the cell's own period, and only 38 to 43% of the Hf and Zr that could have eight bonds keep them. That can halve its permittivity."]}, "run_times": ["one phase's search with PET-MAD, and its r²SCAN+rVV10 relaxations in our DFT code, 3 runs (94 atoms): 1,795 to 2,089 s each on 4 vCPUs (AMD EPYC).", "one phase's search with PET-MAD, and its r²SCAN+rVV10 relaxations in our DFT code, 3 runs (94 atoms): 2,365 to 3,696 s each on 8 vCPUs (AMD EPYC).", "one phase's r²SCAN+rVV10 relaxations in our DFT code as a clamped film, with starts and steps from PET-MAD, 3 runs (94 atoms): 333 to 492 s each on 8 vCPUs (Intel Xeon).", "r²SCAN+rVV10 relaxations and responses to fields and strains, for 3 phases, in our DFT code (94 atoms): 3,856 s on 16 vCPUs (AMD EPYC).", "the phases relaxed again in r²SCAN, in our DFT code, with steps from PET-MAD (94 atoms): 259 s on 8 vCPUs (AMD EPYC).", "r²SCAN relaxations and responses to fields and strains, for 3 phases, in our DFT code (94 atoms): 1,847 s on 16 vCPUs (AMD EPYC).", "the phases relaxed again in PBEsol, in our DFT code, with steps from PET-MAD (94 atoms): 590 s on 8 vCPUs (Intel Xeon).", "PBEsol relaxations and responses to fields and strains, for 3 phases, in our DFT code (94 atoms): 1,815 s on 16 vCPUs (Intel Xeon).", "the phases relaxed again in LDA, in our DFT code, with steps from PET-MAD (94 atoms): 685 s on 8 vCPUs (Intel Xeon).", "LDA relaxations and responses to fields and strains, for 3 phases, in our DFT code (94 atoms): 1,788 s on 16 vCPUs (AMD EPYC).", "HSE06 single points in our DFT code, with a search for lower electronic states (94 atoms): 33 s on one H100."]}